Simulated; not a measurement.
{"formula": "Sc4Ru2Sn5", "space_group": "P2/m", "property": "relaxed structure and formation energy", "method": {"name": "r²SCAN", "program": "dft", "known_error": "On alloys and other crystals with few anions or none in our tests, it missed measured formation enthalpies by 0.05 eV per atom and volumes by 1.5% on average. Its competing phases and elements may have used any of our builds. Put on one zero, their energies agreed within 0.13 meV per atom in nine of ten, but about one magnetic run in fifty ended in another state."}, "notes": ["A learned potential took the relaxation's first steps, and DFT finished it. No distortion of lower symmetry was looked for, except any that an order of spins or orbitals brings, so the crystal may be unstable against one.", "The values with spin–orbit coupling rest on a further run, with no atom moved. All the others leave it out.", "The hull is built from a list of measured and predicted phases of these elements, in the same method. Most of those were relaxed by a learned potential and then loosely by DFT, which in a few left the potential's cell as it was.", "In our tests the cohesive energies of 22 transition metals missed by 0.4 eV per atom on average, and a compound carries its elements' errors in proportion.", "The states at the Fermi level are averaged over about 0.1 eV.", "A label such as Sc1 counts that element's sites, in the structure's order.", "The formation energy is relative to hcp Sc (ferromagnetic in r²SCAN, unlike the real metal; the moments lower that metal by about 40 meV per Sc atom), hcp Ru and grey Sn.", "Our list of phases has no other structure of this formula, so none was compared.", "r²SCAN puts grey tin, the reference for Sn, about 0.1 eV per atom too far below white tin, the metal (against the real difference in Mehl et al., arXiv:2010.07168). So a metal's formation energy can be about 0.1 eV too high for each Sn atom, as our fit to measured intermetallics also finds, with a wide scatter. That changes its energy above the hull only where elemental Sn is a competing phase."], "values": {"formation_energy_eV_per_atom": -0.529, "energy_above_hull_meV_per_atom": 85, "cohesive_energy_eV_per_atom": 4.62, "band_gap_eV": 0.0, "states_at_fermi_level_per_eV_per_atom": 0.51, "unenhanced_sommerfeld_coefficient_mJ_per_K2_per_mol_of_atoms": 1.21, "density_g_per_cm3": 6.9, "volume_Å3_per_atom": 21.33, "magnetic_order": "none", "formation_energy_with_spin_orbit_eV_per_atom": -0.528, "band_gap_with_spin_orbit_eV": 0.0, "states_at_fermi_level_with_spin_orbit_per_eV_per_atom": 0.51, "dimensions_of_bonding": 3, "is_polar": false, "nearest_neighbours_Å": {"Sc–Ru": 2.66, "Ru–Sn": 2.73, "Sn–Sn": 3.08}, "neighbours": {"Sc1": "4 Ru (2 at 2.75 and 2 at 2.81 Å), 6 Sn (2 at 3.23, 2 at 3.25 and 2 at 3.26 Å) and 3 Sc (2 at 3.30 and 1 at 3.38 Å)", "Sc2": "2 Ru at 2.66 Å (77° apart), 8 Sn at 3.07 to 3.22 Å and 2 Sc at 3.30 Å", "Ru": "6 Sc (2 at 2.66, 2 at 2.75 and 2 at 2.81 Å), 2 Sn at 2.73 and 2.79 Å and 1 Ru at 2.93 Å", "Sn1": "6 Sn (2 at 3.08, 2 at 3.18 and 2 at 3.30 Å) and 4 Sc at 3.10 Å", "Sn2": "1 Ru at 2.79 Å, 6 Sc (2 at 3.13, 2 at 3.25 and 2 at 3.26 Å) and 5 Sn at 3.14 to 3.56 Å", "Sn3": "1 Ru at 2.73 Å, 6 Sc (2 at 3.07, 2 at 3.22 and 2 at 3.23 Å) and 5 Sn at 3.08 to 3.56 Å"}, "lowest_mixture_of_other_formulas": [{"formula": "ScRuSn", "space_group": "I4/mmm", "share_of_atoms": 0.545, "formation_energy_eV_per_atom": -0.657, "structure_is_from": "OQMD"}, {"formula": "ScSn2", "space_group": "I4_1/amd", "share_of_atoms": 0.273, "formation_energy_eV_per_atom": -0.473, "structure_is_from": "the Materials Project"}, {"formula": "ScSn", "space_group": "I4_1/amd", "share_of_atoms": 0.182, "formation_energy_eV_per_atom": -0.695, "structure_is_by_analogy": true}], "energy_above_that_mixture_meV_per_atom": 85}, "structure": {"cell": {"a": 7.601, "b": 3.297, "c": 9.369, "beta": 92.45}, "sites": [["Sc", "2m", 0.2978, 0, 0.5684], ["Sc", "2m", 0.2992, 0, 0.1505], ["Ru", "2n", 0.4138, 0.5, 0.3569], ["Sn", "1b", 0, 0.5, 0], ["Sn", "2n", 0.047, 0.5, 0.3385], ["Sn", "2n", 0.3615, 0.5, 0.8624]], "relaxed_in": "r²SCAN", "before_relaxation": {"source": "a calculated one from the Alexandria database", "space_group": "P2/m", "cell": {"a": 7.628, "b": 3.318, "c": 9.387, "beta": 92.73}, "sites": [["Sc", "2m", 0.2966, 0, 0.5685], ["Sc", "2m", 0.3007, 0, 0.1502], ["Ru", "2n", 0.4126, 0.5, 0.358], ["Sn", "1b", 0, 0.5, 0], ["Sn", "2n", 0.0448, 0.5, 0.3376], ["Sn", "2n", 0.3593, 0.5, 0.8619]]}}, "notes_on_the_results": {"notes": ["No lower state came from starting with parallel or opposed spins."]}, "run_times": {"relaxation_and_ground_state": ["The learned potential PET-MAD, first guess at the structure, which DFT may not use (11 atoms): 13 s on 4 vCPUs (AMD EPYC).", "r²SCAN single point, 5 runs (11 atoms): from 10 s to 18 s (both of those: 144 k-points, light settings) on 4 vCPUs (AMD EPYC), summing to 69 s.", "r²SCAN single point, 9 runs: from 8 s (11 atoms, 144 k-points, spin-polarised, light settings) to 25 s (22 atoms, 72 k-points, spin-polarised, light settings) on 16 vCPUs (AMD EPYC), summing to 2.4 min.", "r²SCAN relaxation, 2 runs (11 atoms, 5 steps): 15 s (160 k-points) and 24 s (360 k-points) on 16 vCPUs (AMD EPYC).", "r²SCAN single point with band energies (11 atoms, 180 k-points, bands at 289 k-points): 19 s on 16 vCPUs (AMD EPYC).", "r²SCAN single point with density of states (11 atoms, 108 k-points, 864-point k-mesh for the density of states): 10 s on 16 vCPUs (AMD EPYC).", "r²SCAN+SOC single point with density of states (11 atoms, 108 k-points, 864-point k-mesh for the density of states): 62 s on 16 vCPUs (AMD EPYC).", "Together these used 78 vCPU-minutes."]}}